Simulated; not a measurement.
{"property": "binding energies and charge levels of a defect pair", "host": "Hf₀.₅Zr₀.₅O₂ in hafnia's polar orthorhombic form, with Hf and Zr in alternate (001) planes", "formula": "HfZrO4", "space_group": "Pc", "defect": "Ti on a site of Hf next to Y on a site of Zr", "symbol": "Ti_Hf–Y_Zr", "method": "The defects' values and the gaps are calculated by DFT, and not measured. The main ones are the hybrid HSE06's, with PBE0's and r²SCAN's beside them where those were obtained. The program is the DFT code, a plane-wave PAW code, at 420 eV, with one mean-value k-point in each supercell. In every functional the cell is held at r²SCAN's lattice, and the host's sites and the distances between them are r²SCAN's. At each charge r²SCAN relaxed many starts in the small cell (sites, bonds made or broken, spins and random moves), and the best of those in the main cell. HSE06 then relaxed the best few at the charges that might be stable, with further starts where a carrier might settle on one atom. PBE0, whose gap is wider, relaxed HSE06's lowest states again. Charged cells have Kumagai and Oba's correction (Phys. Rev. B 89, 195205), by our own code, with the static permittivity. Band edges are the perfect crystal's in the same functional, a hybrid's from a coarse mesh plus r²SCAN's change to a fine one, and they aren't shifted to the measured gap. As a check of the size, r²SCAN's lowest structures were relaxed again in the large cell. There is no spin–orbit coupling, dispersion term or vibrational energy. Each run's spin is collinear and fixed. Open shells with no net spin were tried only on dangling bonds in a covalent crystal, or where some moments had turned over by themselves. Holes on separate anions were mostly tried only with parallel spins, so their net spin is undecided.", "known_error": "Against 60 measured levels of pairs, most of them in Si and none a deep one in an oxide, this method's HSE06 missed by 0.09 eV on average and by at most 0.42, so close levels or spins may be in the wrong order, and 14 of the 60 came out metastable or at or beyond a band's edge. Against 18 measured binding energies HSE06 missed by 0.21 eV on average and by at most 0.74, nearly always binding too strongly. Other functionals' values weren't checked against measurements. Levels in wide-gap oxides and nitrides are probably less sure, since they move with the share of exact exchange. The large cell moved about 95% of r²SCAN's levels and bindings by 0.09 eV or less, though it tends to move a layered host's further. Searching 61 defects again, with three times the random moves, found a lower state in HSE06 for 5 of them, by 0.2 to 0.5 eV, and at 7 of 183 stable charges.", "definitions": "The two parts are nearest neighbours of their kinds of site, and an interstitial lies beside its partner or on an atom beside it. A binding energy is the separate parts' energy less the pair's, so it's positive where they attract. At a fixed charge the parts share it in the cheapest way that their counted states allow, which may leave a hole (h⁺) or an electron (e⁻) to the crystal. At a given Fermi level each has its own stable charge, and electrons come and go at that level. A neutral defect is the lowest of its neutral state and its charged ones with their carriers given to the crystal, at the band's edge or self-trapped. Each charge has the lowest sites, shape and spin that were found for it, so a level may join states on unlike sites. Levels are thermodynamic. Stable charges, structures and unlabelled values are HSE06's. A level at or just beyond an edge is of a localised state, and may lie inside the real gap, above all where HSE06's is too narrow. Another functional's values are for the same charges, from its own valence band, and may lie outside its own gap. They're left out where no such state was obtained in it, or its lowest isn't counted. A state isn't counted if a carrier has over 30% of its weight spread on the far half of the atoms, so shallow, hydrogen-like levels are missing, and such a donor or acceptor shows as charged across the gap. Nor is one in which the host breaks down at an extreme charge, by joining its anions with more holes than the parts bring or by further atoms leaving their sites, though most that have a milder charge's shape do count, as do most pairs with v_O at +2. Such states weren't searched in full. A state's energy is its cell's less the perfect cell's, with its electrons exchanged at the valence band's top and no reservoir for its atoms. Its nearest atoms are in Å from its middle. An atom's moment is the spin in its share of the cell, which can be a neighbour's dangling bond's. A small v is a vacancy.", "notes_with_values_in_HSE06_unless_they_name_another_method": ["At charges of +5 and above the search is much less sure in this polar host. In HSE06, like defects in polar HfO₂ and Hf₀.₅Zr₀.₅O₂ differed there by up to 2 eV.", "Some of these results are doubtful; see the notes after them."], "band_gap_eV": {"HSE06": 5.58, "PBE0": 6.35, "r2SCAN": 4.47}, "binding_energies": {"at_fixed_charge": [{"reaction": "Ti_Hf(+1) + Y_Zr(0) → Ti_Hf–Y_Zr(+1)", "doubt": "Undecided, since in HSE06 it would move by -0.6 eV with the rearranged states that aren't counted.", "binding_eV": {"HSE06": 0.35, "PBE0": 0.36, "r2SCAN": 0.2, "r2SCAN_in_the_large_cell": 0.17}}, {"reaction": "Ti_Hf(0) + Y_Zr(0) → Ti_Hf–Y_Zr(0)", "binding_eV": {"HSE06": 0.26, "PBE0": 0.26, "r2SCAN": 0.2, "r2SCAN_in_the_large_cell": 0.18}}, {"reaction": "Ti_Hf(0) + Y_Zr(-1) → Ti_Hf–Y_Zr(-1)", "binding_eV": {"HSE06": 0.14, "PBE0": 0.14, "r2SCAN": 0.12, "r2SCAN_in_the_large_cell": 0.12}}, {"reaction": "Ti_Hf(-1) + Y_Zr(-1) → Ti_Hf–Y_Zr(-2)", "binding_eV": {"HSE06": -0.07, "PBE0": -0.07, "r2SCAN": -0.06, "r2SCAN_in_the_large_cell": -0.07}}, {"reaction": "Ti_Hf(-2) + Y_Zr(-1) → Ti_Hf–Y_Zr(-3)", "binding_eV": {"HSE06": -0.27, "PBE0": -0.27, "r2SCAN": -0.26, "r2SCAN_in_the_large_cell": -0.29}}], "by_fermi_level_in_HSE06": [{"fermi_level": "the host's own trapped hole's", "reaction": "Ti_Hf(+2) + Y_Zr(+1) + 2 e⁻ → Ti_Hf–Y_Zr(+1)", "doubt": "Undecided, since in HSE06 it would move by -0.7 eV with the rearranged states that aren't counted.", "binding_eV": {"HSE06": 0.18}}, {"fermi_level": "mid-gap", "reaction": "Ti_Hf(0) + Y_Zr(-1) → Ti_Hf–Y_Zr(-1)", "binding_eV": {"HSE06": 0.14}}, {"fermi_level": "the conduction band's bottom", "reaction": "Ti_Hf(-2) + Y_Zr(-1) → Ti_Hf–Y_Zr(-3)", "binding_eV": {"HSE06": -0.27}}], "between_neutral_defects_in_HSE06": {"binding_eV": {"HSE06": 0.26}, "with_their_carriers_in_the_crystal": []}}, "stable_charges_in_HSE06": [1, 0, -1, -2, -3], "charge_transition_levels": [{"transition": "(+1/0)", "above_valence_band_eV": {"HSE06": 0.62, "PBE0": 1.01, "r2SCAN": -0.06, "r2SCAN_in_the_large_cell": -0.07}, "below_conduction_band_in_HSE06_eV": 4.96}, {"transition": "(0/-1)", "above_valence_band_eV": {"HSE06": 0.7, "PBE0": 1.09, "r2SCAN": 0.1, "r2SCAN_in_the_large_cell": 0.09}, "below_conduction_band_in_HSE06_eV": 4.88}, {"transition": "(-1/-2)", "above_valence_band_eV": {"HSE06": 3.91, "PBE0": 4.29, "r2SCAN": 3.48, "r2SCAN_in_the_large_cell": 3.48}, "below_conduction_band_in_HSE06_eV": 1.68}, {"transition": "(-2/-3)", "above_valence_band_eV": {"HSE06": 5.29, "PBE0": 5.69, "r2SCAN": 4.44, "r2SCAN_in_the_large_cell": 4.44}, "below_conduction_band_in_HSE06_eV": 0.29}], "parts_alone": {"Ti_Hf": {"stable_charges_in_HSE06": [2, 1, 0, -1, -2], "charge_transition_levels": [{"transition": "(+2/+1)", "above_valence_band_eV": {"HSE06": 0.42, "PBE0": 0.81, "r2SCAN": -0.24, "r2SCAN_in_the_large_cell": -0.24}, "below_conduction_band_in_HSE06_eV": 5.16}, {"transition": "(+1/0)", "above_valence_band_eV": {"HSE06": 0.53, "PBE0": 0.91, "r2SCAN": -0.06, "r2SCAN_in_the_large_cell": -0.06}, "below_conduction_band_in_HSE06_eV": 5.05}, {"transition": "(0/-1)", "above_valence_band_eV": {"HSE06": 3.7, "PBE0": 4.08, "r2SCAN": 3.3, "r2SCAN_in_the_large_cell": 3.29}, "below_conduction_band_in_HSE06_eV": 1.88}, {"transition": "(-1/-2)", "above_valence_band_eV": {"HSE06": 5.09, "PBE0": 5.48, "r2SCAN": 4.23, "r2SCAN_in_the_large_cell": 4.23}, "below_conduction_band_in_HSE06_eV": 0.5}]}, "Y_Zr": {"stable_charges_in_HSE06": [1, 0, -1], "charge_transition_levels": [{"transition": "(+1/0)", "above_valence_band_eV": {"HSE06": 0.42, "PBE0": 0.8, "r2SCAN": -0.14, "r2SCAN_in_the_large_cell": -0.11}, "below_conduction_band_in_HSE06_eV": 5.16}, {"transition": "(0/-1)", "above_valence_band_eV": {"HSE06": 0.58, "PBE0": 0.96, "r2SCAN": 0.02, "r2SCAN_in_the_large_cell": 0.03}, "below_conduction_band_in_HSE06_eV": 5.0}]}}, "states": [{"method": "HSE06", "charge": 1, "stable_for_fermi_levels_eV": [0.0, 0.62], "net_spin_μB": 2, "structure": "One Ti lies on a 7-fold site of Hf, with 7 O at 1.91 to 2.18 Å. One Y lies on a 7-fold site of Zr, with 8 O at 2.15 to 2.98 Å. Those two atoms are 3.42 Å apart. Its largest moments, in μB, are 0.84 on O, 0.57 on O and 0.50 on O.", "energy_eV": {"HSE06": 13561.352}, "of_which_Kumagai_Oba_correction_eV": -0.088, "nearest_atoms": ["Ti -1.17 -0.13 1.24", "Y 1.17 0.13 -1.24", "O -0.19 -1.27 0.08", "O -2.44 -0.87 2.50", "O -1.88 1.55 0.54", "O 0.28 1.16 0.79", "O 0.10 -1.23 2.53", "O -2.73 -0.91 0.02", "O 2.05 1.90 -2.08", "O -0.71 1.07 3.01", "O 2.56 -0.98 0.08", "O -0.65 1.15 -2.09", "O 0.03 -1.34 -2.56", "O 2.78 -0.97 -2.57"], "next_state_found": {"method": "HSE06", "higher_by_eV": {"HSE06": 0.21}, "net_spin_μB": 2, "structure": "One Y lies on a 7-fold site of Zr, with 8 O at 2.21 to 3.01 Å. One Ti lies on a 7-fold site of Hf, with 6 O at 1.81 to 2.12 Å. Those two atoms are 3.80 Å apart. Its largest moments, in μB, are 0.66 on O, 0.48 on O, 0.46 on O and 0.34 on O."}}, {"method": "HSE06", "charge": 0, "stable_for_fermi_levels_eV": [0.62, 0.7], "net_spin_μB": 1, "structure": "One Ti lies on a 7-fold site of Hf, with 7 O at 1.93 to 2.29 Å. One Y lies on a 7-fold site of Zr, with 8 O at 2.16 to 3.02 Å. Those two atoms are 3.47 Å apart. Its largest moments, in μB, are 0.50 on O and 0.49 on O.", "energy_eV": {"HSE06": 13561.974}, "of_which_Kumagai_Oba_correction_eV": 0, "nearest_atoms": ["Ti -1.14 -0.09 1.30", "Y 1.14 0.09 -1.30", "O -1.86 1.53 0.52", "O -2.48 -0.92 2.43", "O -0.21 -1.28 0.07", "O 0.33 1.15 0.66", "O 0.09 -1.29 2.49", "O -0.70 0.98 3.05", "O 2.03 1.87 -2.13", "O 2.54 -1.01 0.01", "O -0.67 1.13 -2.16", "O 0.01 -1.37 -2.61", "O -2.77 -0.96 -0.05", "O 2.77 -1.00 -2.63"], "next_state_found": {"method": "HSE06", "higher_by_eV": {"HSE06": 0.03}, "net_spin_μB": 1, "structure": "One Ti lies on a 7-fold site of Hf, with 7 O at 1.86 to 2.39 Å. One Y lies on a 7-fold site of Zr, with 8 O at 2.20 to 3.02 Å. Those two atoms are 3.75 Å apart. Its largest moments, in μB, are 0.82 on O."}}, {"method": "HSE06", "charge": -1, "stable_for_fermi_levels_eV": [0.7, 3.91], "net_spin_μB": 0, "structure": "One Ti lies on a 7-fold site of Hf, with 7 O at 1.84 to 2.52 Å. One Y lies on a 7-fold site of Zr, with 8 O at 2.19 to 3.04 Å. Those two atoms are 3.63 Å apart.", "energy_eV": {"HSE06": 13562.679}, "of_which_Kumagai_Oba_correction_eV": 0.207, "nearest_atoms": ["Ti 0.19 -1.28 -1.27", "Y -0.19 1.28 1.27", "O 0.67 -0.50 0.33", "O -0.75 0.15 -1.99", "O 1.83 -0.36 -2.04", "O 1.08 -2.66 -2.52", "O -1.21 -2.36 -0.14", "O 1.21 2.39 2.57", "O -0.85 0.27 3.19", "O -2.07 0.29 0.48", "O -1.34 2.74 -0.08", "O 1.39 -2.80 -0.03", "O -1.52 2.71 2.56", "O 1.42 2.39 -0.07", "O -1.57 -2.45 -2.65"], "next_state_found": {"method": "HSE06", "higher_by_eV": {"HSE06": 0.08}, "net_spin_μB": 0, "structure": "One Ti lies on a 7-fold site of Hf, with 7 O at 1.87 to 2.59 Å. One Y lies on a 7-fold site of Zr, with 7 O at 2.16 to 2.38 Å. Those two atoms are 3.39 Å apart."}}, {"method": "HSE06", "charge": -2, "stable_for_fermi_levels_eV": [3.91, 5.29], "net_spin_μB": 1, "structure": "One Ti lies on a 7-fold site of Hf, with 7 O at 1.93 to 2.45 Å. One Y lies on a 7-fold site of Zr, with 7 O at 2.16 to 2.36 Å. Those two atoms are 3.65 Å apart. Its largest moments, in μB, are 0.90 on Ti.", "energy_eV": {"HSE06": 13566.585}, "of_which_Kumagai_Oba_correction_eV": 0.553, "nearest_atoms": ["Ti 0.19 -1.32 -1.25", "Y -0.19 1.32 1.25", "O 0.68 -0.47 0.41", "O -0.80 0.32 -2.05", "O 1.16 -2.68 -2.57", "O 1.84 -0.27 -2.11", "O -1.29 -2.34 -0.06", "O 1.22 2.43 2.56", "O 1.37 -2.80 -0.03", "O -2.08 0.33 0.47", "O -0.84 0.32 3.19", "O -1.34 2.79 -0.08", "O -1.51 2.76 2.55", "O 1.42 2.43 -0.08", "O -1.53 -2.39 -2.63"], "next_state_found": {"method": "HSE06", "higher_by_eV": {"HSE06": 0.06}, "net_spin_μB": 1, "structure": "One Ti lies on a 7-fold site of Hf, with 7 O at 2.05 to 2.41 Å. One Y lies on a 7-fold site of Zr, with 7 O at 2.15 to 2.35 Å. Those two atoms are 3.90 Å apart. Its largest moments, in μB, are 0.90 on Ti."}}, {"method": "HSE06", "charge": -3, "stable_for_fermi_levels_eV": [5.29, 5.58], "net_spin_μB": 2, "structure": "One Y lies on a 7-fold site of Zr, with 7 O at 2.15 to 2.35 Å. One Ti lies on a 7-fold site of Hf, with 7 O at 2.16 to 2.43 Å. Those two atoms are 3.89 Å apart. Its largest moments, in μB, are 1.62 on Ti.", "energy_eV": {"HSE06": 13571.873}, "of_which_Kumagai_Oba_correction_eV": 1.047, "nearest_atoms": ["Y -1.49 -0.01 1.25", "Ti 1.49 0.01 -1.25", "O -0.63 -1.84 0.49", "O 0.05 1.09 -0.05", "O 0.50 -1.73 -2.07", "O 2.00 -1.01 0.61", "O 3.20 -1.09 -2.12", "O -0.07 1.06 2.58", "O 2.59 1.45 -2.59", "O 2.71 1.44 0.03", "O -3.37 -1.05 0.46", "O -2.67 1.44 -0.08", "O -2.13 -1.03 3.21", "O -2.81 1.41 2.57", "O -0.21 1.07 -2.62"], "next_state_found": {"method": "HSE06", "higher_by_eV": {"HSE06": 0.02}, "net_spin_μB": 2, "structure": "One Y lies on a 7-fold site of Zr, with 7 O at 2.18 to 2.37 Å. One Ti lies on a 7-fold site of Hf, with 7 O at 2.15 to 2.44 Å. Those two atoms are 3.48 Å apart. Its largest moments, in μB, are 1.62 on Ti."}}, {"method": "HSE06", "charge": -4, "stable_for_fermi_levels_eV": null, "net_spin_μB": 1, "structure": "One Ti lies 0.50 Å from a 7-fold site of Hf, with 5 O at 1.99 to 2.32 Å. One Y lies on a 7-fold site of Zr, with 7 O at 2.18 to 2.38 Å. Those two atoms are 3.50 Å apart. Of the host's other atoms, these have drawn together: Zr–O from 3.23 to 2.51 Å. Its largest moments, in μB, are 1.08 on Ti.", "energy_eV": {"HSE06": 13577.737}, "of_which_Kumagai_Oba_correction_eV": 1.566}, {"method": "HSE06", "charge": -5, "stable_for_fermi_levels_eV": null, "net_spin_μB": 2, "structure": "One Ti lies 0.52 Å from a 7-fold site of Hf, with 6 O at 2.04 to 2.61 Å. One Y lies on a 7-fold site of Zr, with 8 O at 2.14 to 2.77 Å. Those two atoms are 3.60 Å apart. Of the host's other atoms, these have drawn together: Zr–O from 3.23 to 2.33 Å. Its largest moments, in μB, are 1.44 on Ti.", "energy_eV": {"HSE06": 13583.644}, "of_which_Kumagai_Oba_correction_eV": 2.276}, {"method": "HSE06", "charge": -6, "stable_for_fermi_levels_eV": null, "net_spin_μB": 1, "structure": "One Ti lies 0.58 Å from a 7-fold site of Hf, with 6 O at 2.10 to 2.66 Å. One Y lies on a 7-fold site of Zr, with 8 O at 2.14 to 2.50 Å. Those two atoms are 3.55 Å apart. Of the host's other atoms, these have drawn together: Zr–O from 3.23 to 2.35 Å and O–Hf from 3.45 to 2.69 Å. Its largest moments, in μB, are 1.01 on Ti.", "energy_eV": {"HSE06": 13589.258}, "of_which_Kumagai_Oba_correction_eV": 3.048}, {"method": "HSE06", "charge": -7, "stable_for_fermi_levels_eV": null, "net_spin_μB": 0, "structure": "One Ti lies 0.70 Å from a 7-fold site of Hf, with 5 O at 2.08 to 2.46 Å, 1 Hf at 2.82 Å and 1 Zr at 2.93 Å. One Y lies on a 7-fold site of Zr, with 8 O at 2.14 to 2.52 Å. Those two atoms are 3.54 Å apart. Of the host's other atoms, these have drawn together: Zr–O from 3.53 to 2.88 Å, Zr–O from 3.23 to 2.35 Å and O–Hf from 3.45 to 2.61 Å. Of the host's other atoms, these have drawn apart: Hf–O from 2.13 to 2.83 Å.", "energy_eV": {"HSE06": 13595.64}, "of_which_Kumagai_Oba_correction_eV": 3.954}], "search": {"charges_tried": [-7, -6, -5, -4, -3, -2, -1, 0, 1, 2], "r2SCAN_relaxations_in_the_small_cell": 518, "r2SCAN_relaxations_in_the_main_cell": 84, "HSE06_relaxations": 50}, "host_crystal": {"lattice": "relaxed in r²SCAN", "primitive_cell_Å": ["0.0000 5.0513 0.0000", "-0.0078 0.0000 5.0786", "5.2656 0.0000 -0.0080"], "atoms_Å": ["Hf 0.1747 1.1744 0.0010", "Zr 5.1052 3.8692 2.5347", "Zr 2.4724 1.1821 2.5387", "Hf 2.8075 3.8769 -0.0031", "O 0.6838 2.1651 1.8207", "O 4.5383 2.8609 4.3656", "O 1.9054 2.1904 4.3696", "O 3.3166 2.8862 1.8166", "O 1.2180 4.8622 3.8199", "O 4.0558 0.1906 1.2611", "O 1.4230 4.8608 1.2651", "O 3.8508 0.1891 3.8159"], "static_permittivity_in_r2SCAN_xx_yy_zz": [20.5, 25.8, 24.5], "supercells": {"small": {"atoms": 96, "nearest_image_Å": 10.5}, "main": {"atoms": 144, "nearest_image_Å": 12.5, "matrix": [[-2, 1, -1], [1, -2, -1], [-1, -2, 1]], "k_point": [0.188, 0.187, -0.25]}, "large": {"atoms": 312, "nearest_image_Å": 16}}}, "notes_on_the_results": {"notes_with_values_in_HSE06_unless_they_name_another_method": ["Ti_Hf–Y_Zr(+1) has a state in which atoms of the host have joined or left their sites to take the further holes, which isn't counted. It would lie under the less positive charges for a Fermi level below 0.80 eV. The state that is given lies 0.28 eV above it.", "Ti_Hf–Y_Zr(+2) has a state in which atoms of the host have joined or left their sites to take the further holes, which isn't counted. It would lie under the less positive charges for a Fermi level below 0.90 eV.", "Ti_Hf(+2) has a state in which atoms of the host have joined or left their sites to take the further holes, which isn't counted. It would lie under the less positive charges for a Fermi level below 1.00 eV. The state that is given lies 1.04 eV above it.", "Ti_Hf(+3) has a state in which atoms of the host have joined or left their sites to take the further holes, which isn't counted. It would lie under the less positive charges for a Fermi level below 0.73 eV.", "Y_Zr(+1) has a state in which atoms of the host have joined or left their sites to take the further holes, which isn't counted. It would lie under the less positive charges for a Fermi level below 0.84 eV. The state that is given lies 0.67 eV above it.", "Y_Zr(+2) has a state in which atoms of the host have joined or left their sites to take the further holes, which isn't counted. It would lie under the less positive charges for a Fermi level below 0.69 eV.", "In HSE06 the host traps a hole by itself, 0.34 eV from the band's edge, so a further one that a defect holds no more than 0.05 eV deeper isn't counted."]}, "run_times": ["search of many r²SCAN relaxations, four at a time, in the small cell, 12 runs (96 atoms): 1,667 to 3,834 s each on 16 vCPUs (AMD EPYC, Intel Xeon).", "r²SCAN relaxation, in the main cell, 85 runs: 74 to 468 s each on 8 vCPUs (AMD EPYC, Intel Xeon).", "HSE06 band edges, in the primitive cell (12 atoms): 27 s on 32 vCPUs (AMD EPYC).", "r²SCAN band edges, in the primitive cell, 2 runs (12 atoms): 9 to 48 s each on 32 vCPUs (AMD EPYC).", "HSE06 relaxation, in the main cell, 51 runs: 7 to 30 s each on one H100.", "r²SCAN relaxation, in the large cell: 78 s on 32 vCPUs (AMD EPYC).", "r²SCAN relaxation, in the large cell, 6 runs: 7 to 17 s each on one H100.", "PBE0 relaxation, in the main cell, 7 runs: 6 to 14 s each on one H100.", "PBE0 band edges, in the primitive cell (12 atoms): 24 s on 32 vCPUs (AMD EPYC)."]}